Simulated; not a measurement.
{"formula": "CuGaSeS", "space_group": "I2_12_12_1", "property": "point defect", "of": {"defect": "interstitial H"}, "method": {"name": "r²SCAN supercell at one k-point, searched from several starting structures in PBEsol, corrected for its size, and set against HSE06's band edges", "program": "VASP 6.6.1, with our DFT code for the band edges and the permittivity, and pydefect 0.10.1 for the correction", "known_error": "Hydrogen's levels were 0.07 eV from measured ones on average in eight semiconductors; formation energies were 0.5 eV off for Schottky and Frenkel pairs, nearly all in halides, and a like calculation of neutral oxygen vacancies was 0.8 eV off."}, "notes": ["Charges from +1 to −1 were calculated, in a supercell of 48 atoms whose images lie 10.2 Å apart. There, at one mean-value k-point, away from Γ, VASP relaxed twelve defect structures with PBEsol, and then, with r²SCAN, the best at each charge that the defect held. A relaxation stops, often at its first step in the second functional, once it is predicted to gain under 4 meV more in the first or 8 meV in the second, and that gain is counted. One that runs out of steps may have up to 50 meV left. The size correction (after Kumagai and Oba) uses a static permittivity of 10.4 to 11.2 by axis.", "H₂ is taken as no richer than at 1000 K and 1 bar, and all else is at 0 K. Steam and hydrogen's other gaseous compounds are counted only as solids at 0 K, so in a crystal that hydrogen reduces easily the true formation energy is higher.", "Only its likeliest places were calculated, so a lower one may have been missed. Only the nearest neighbours are listed, so longer bonds may be left out.", "The remaining notes are on the crystal's structure and ground state.", "r²SCAN puts Cu's and Ag's filled d levels too high, so such a compound's gap is typically 0.6 to 1.1 eV too narrow, and can close."], "values": {"host_band_gap_eV": 1.74, "stable_charges": [1, -1], "transition_levels": [{"charges": "+1/-1", "above_valence_band_eV": 1.09, "below_conduction_band_eV": 0.65}], "formation_energy_with_fermi_level_at_valence_band_top_eV": {"+1": 1.02, "-1": 3.2}, "formation_energy_with_fermi_level_in_mid_gap_eV": 1.89, "growth_for_these_energies": {"favours_the_defect": "most", "chemical_potentials_from_elements_at_0_K_eV": {"H": -0.71}, "in_equilibrium_with": ["H₂ gas at 1000 K and 1 bar"]}}, "structure": {"cell": {"a": 5.437, "b": 5.477, "c": 10.821}, "sites": [["Cu", "4c", 0, 0.25, 0.1101], ["Ga", "4c", 0, 0.25, 0.6216], ["Se", "4a", 0.7593, 0, 0.25], ["S", "4b", 0.25, 0.9949, 0]], "relaxed_in": "r²SCAN", "starting_structure": "a calculated one from the Materials Project"}, "ground_state": {"method": "r²SCAN", "program": "our DFT code", "energy_above_hull_meV_per_atom": 8, "magnetic_order": "none"}, "notes_on_the_results": {"notes": ["Aligned by the mean electrostatic potential, HSE06's valence-band top lies 0.64 eV below r²SCAN's, and its conduction-band bottom 0.19 eV above r²SCAN's, whose gap is 0.91 eV with the supercell's settings. Unless it is said below, a deep level stays put while those edges move, so its depth changes by that edge's shift.", "The level (+1/−1) takes more than one electron at once (negative U), and there the charge 0 lies 0.63 eV higher by a hydrogen-like estimate.", "At a charge of +1, it has 1 S at 1.40 Å, and one Cu atom has moved 0.7 Å away from it. At a charge of −1, it has 2 Ga at 1.76 Å."]}, "run_times": {"this_property": ["Our DFT code, r²SCAN single point (8 atoms, 72 k-points): 7 s on 4 vCPUs (Intel Xeon 6975P-C).", "Our DFT code, HSE06 single point with band energies (8 atoms, 5×5×5 k-mesh, bands at 1 k-point): 80 s on 16 vCPUs (AMD EPYC).", "Our DFT code, r²SCAN single point with band energies (8 atoms, 128 k-points, bands at 4 k-points): 19 s on 4 vCPUs (AMD EPYC).", "Our DFT code, r²SCAN DFPT Γ-point phonons, permittivity and Born charges with their ground state (8 atoms, 128 k-points, 10×10×10 k-mesh for the density and further k-points of its own for the field's response): 81 s on 16 vCPUs (AMD EPYC).", "pydefect, finite-size charge corrections, 12 runs: 2 to 3 s each on 4 vCPUs (Intel Xeon), summing to 26 s.", "Its runs, timed or not, include those on the perfect crystal, and any on an element, but not those behind its hull of competing phases."]}}